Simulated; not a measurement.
{"title": "Co-reactant's ligand exchange, on α-cristobalite SiO₂(101) with 4.9 single silanols per nm²: first BBr₃ binds at O–H and loses Br as HBr; and in this step NH₃ replaces the grafted group's Br with NH₂, releasing HBr", "sort": "co-reactant's ligand exchange", "process": "Steps of this sort occur in a co-reactant's half-cycle of atomic layer deposition. These molecules and this surface are one of many combinations that were calculated for comparison, and need not be a working process.", "equation": "O–BBr₂* + NH₃ → O–BBr(NH₂)* + HBr", "notation": "A star marks what is bound to the surface. The atoms before a grafted atom count the surface's hydrogens that its ligands have taken, and it may be bonded to more.", "surface": "α-cristobalite SiO₂(101) with 4.9 single silanols per nm², carrying the product of O–H* + BBr₃ → O–BBr₂* + HBr. Its B atom is bonded to one O of the face's own", "molecules": ["BBr₃, boron tribromide", "NH₃, ammonia", "HBr, hydrogen bromide"], "series": [{"series": "on α-cristobalite SiO₂(101) with 4.9 single silanols per nm²: first MBr₃ binds at O–H and loses Br as HBr; and in this step NH₃ replaces the grafted group's Br with NH₂, releasing HBr", "what_changes": "the central atom M", "here": "B"}, {"series": "on α-cristobalite SiO₂(101) with 4.9 single silanols per nm²: first BL₃ binds at O–H and loses L as HL; and in this step NH₃ replaces the grafted group's L with NH₂, releasing HL", "what_changes": "the ligand L", "here": "Br"}, {"series": "on α-cristobalite SiO₂(101) with 4.9 single silanols per nm²: first BBr₃ binds at O–H and loses Br as HBr; and in this step HY replaces the grafted group's Br with Y, releasing HBr", "what_changes": "the molecule HY", "here": "NH₃"}], "method": {"slab": "The slab was cut from the bulk crystal, with two sheets of tetrahedra. Its lowest layers are held at the bulk's places, and their cut bonds are capped with H. Its top was annealed with the learned potential PET-MAD-S 1.6, and r²SCAN+rVV10 then chose among several forms. The cell has r²SCAN+rVV10's own lattice constants. For this record DFT relaxed all but the 40 held atoms of the slab's 114 (BSi₃₂H₁₅O₆₄Br₂), in a periodic cell of 12.86 by 12.86 Å at 99° (1.63 nm²) that is 22.5 Å high. Any DFT that went into making the slab beforehand, as for its lattice constants, was done in our DFT code, another plane-wave PAW code.", "dft": "Plane-wave PAW DFT in VASP 6.6.1, with a cutoff of 500 eV, the Γ point alone, Gaussian smearing of 0.01 eV and a dipole correction. Each gas is one molecule in a box, at the same cutoff. The PAW datasets are VASP's B_GW, Br_GW, H_GW, N_GW_new, O_GW_new and Si, whose projectors are applied in real space on slabs. Structures were converged on r²SCAN+rVV10's own forces, to 0.03 eV/Å unless a doubt says otherwise, by our optimiser, in which a learned potential only chooses the next point. Each energy is then a single point from a fresh start, with its total moment held at a whole number. Where a closed shell on a slab had orbitals that polarise easily, or a narrow gap, a start with opposed moments was tried too, and a triplet if that won, if the gap was narrow or, in r²SCAN+rVV10, if one atom had filled and empty levels close together. A molecule with a small gap was tried at other total moments. Other methods began from r²SCAN+rVV10's moments, and on a slab kept an open shell's total. The lowest state is given, and that search can miss a lower one. The values in HSE06-D3(BJ), rev-vdW-DF2 and RPBE are such single points on r²SCAN+rVV10's structures, and not those methods' own minima or saddles. RPBE has no dispersion term, so can put a state that dispersion binds, as it does a large adsorbed molecule, far too high. Short launches in RPBE start each run, seed its spins, and print the charges of r²SCAN+rVV10's orbitals, which they then hold still. Their energies and forces, of which VASP can warn, aren't used.", "search": "Paths were searched with the potential PET-MAD (PET-MAD-S 1.6, learned from r²SCAN without spin), with D3(BJ) added. From 6 choices of reacting atoms it relaxed 204 poses with the bonds half made, tried to climb from 32 of them to saddles, and drove the bonds from 20 other starts, and found 33 paths, repeats included. The choices were of these sorts: at the grafted B, with the molecule's hydrogen going straight to the Br; at the grafted B, with the molecule's proton passed on by an OH bonded to one Si. A second learned potential made 152 further searches for saddles and relaxed 200 poses of the adsorbed gas. 5 of the lowest paths were then tried in DFT. The record gives one that runs downhill from the gas if there is one, and otherwise the lowest, preferring those without side reactions. Each saddle has a negative curvature in DFT, and was followed down on both sides. A lower path, or another reaction altogether, may exist. Any barrier between the gas and the path's start wasn't searched for in DFT.", "clusters": "A value “on a cluster” is the slab's in HSE06-D3(BJ), plus the named method's less HSE06-D3(BJ)'s on H8BBr2NO2Si, which is cut from each structure around the reacting atoms, with H on its 4 cut bonds. A gas is its own cluster. Those runs are PySCF's, all-electron and scalar-relativistic (X2C), with density fitting and no counterpoise correction. The functionals are in x2c-TZVPPall with added diffuse functions, and the VV10 and rVV10 terms are evaluated on densities that were converged without them. CCSD(T) is on restricted Hartree–Fock orbitals in x2c-TZVPPall, with a frozen core, and without the empty natural orbitals that MP2 and HSE06 hardly fill. MP2 adds those orbitals and the step to x2c-QZVPPall with diffuse functions, without extrapolating. Whatever the cluster leaves out, such as most of a molecule's binding by dispersion, stays the hybrid's. As a test of the cut, the change from r²SCAN+rVV10 to HSE06-D3(BJ) in the barrier differs by 0.00 eV between cluster and slab, or 0% of that value. In six other cases, ωB97M-V's values on a cluster lay a mean 0.07 eV (6%) from its values on the whole slab in our DFT code, mostly binding more, and 0.19 eV (25%) for one adsorption.", "zero_point_terms": "They are harmonic, from the vibrations of 11 atoms at and around the reacting bonds, with all the others held. Each is for r²SCAN+rVV10's own states, and needn't suit a method whose value is between others. DFT's are from central differences of 0.03 Å, which soften the turning of an X–H, so that a free H₂'s or HF's reads up to about 200i cm⁻¹. "}, "known_errors": ["This sort of step missed our check against measurements. Against 4 measured apparent activation energies, of silanes with silica's OH and of water with Al–CH₃, with zero-point terms added, r²SCAN+rVV10 was off by 0.27 eV on average (31% of their mean size), and too low in 2. On the same structures the error was 0.26 eV (30%) in HSE06-D3(BJ), 0.28 eV (33%) in rev-vdW-DF2, 0.48 eV (56%) in RPBE. Of 5 differences over 0.3 eV between those cases, r²SCAN+rVV10 had the right sign in 3, and was off by 0.45 eV (55%) on average. One reference was measured in supercritical CO₂, and one is our slope through two measured rates. No barrier of a metal precursor, or on a nitride, was checked. As a rough test of energies, one molecule's ligand exchanges in r²SCAN+rVV10 released this share of a whole cycle's measured heat, which includes the film's condensation: 72% for Al₂O₃. These checks, and any counts of repeated searches, are from calculations in our DFT code, another code. On our DFT code's structures for 81 cases, VASP's barriers and energies differed from that code's by a mean 0.016 eV in r²SCAN+rVV10 (1.4% of their mean size), by 0.009 eV or less in HSE06-D3(BJ) and RPBE (under 1%), and by 0.031 eV in rev-vdW-DF2 (3%). In the 38 quickest of 64 cases that were repeated whole, r²SCAN+rVV10's values differed by a median 0.013 eV (1%). But three of those searches ended with another path or site, and had values up to fourfold, or 1.5 eV, apart.", "In 97 random steps of this kind, searched with one potential, a second search with twice the tries found a path more than 0.1 eV lower, or one with no barrier, in 16, where barriers averaged 0.9 eV. Three slower ones hadn't ended, and neither search can find a mechanism that wasn't among its routes.", "In our DFT code, a finer k-mesh moved barriers and reaction energies by under 0.01 eV on average (under 1%), and by 0.17 eV at most.", "Energies are electronic ones, extrapolated to no smearing, with no zero-point, thermal or entropy terms and no spin–orbit coupling. They hold for this slab and coverage, and the slab's size wasn't varied for this case."], "reacting_bonds": {"site_and_mechanism": "at the grafted B, with the molecule's proton passed on by an OH bonded to one Si", "bonds_to_form": ["B112–N115", "H116–O104", "H108–Br114"], "bonds_to_break": ["N115–H116", "O104–H108"], "bonds_free_to_break_or_stay": ["B112–Br114"]}, "outcome": "One saddle was found on the path. The path's largest rise is from the adsorbed complex to the products apart.", "values": [{"quantity": "barrier", "definition": "The energy of the saddle less that of the adsorbed complex. The path itself starts 0.10 eV above the latter, and no barrier between those two was calculated.", "eV": {"r²SCAN+rVV10": 0.97, "CCSD(T) on a cluster": 1.21, "HSE06-D3(BJ)": 1.04, "rev-vdW-DF2": 0.94, "RPBE": 0.82, "ωB97M-V on a cluster": 1.17}, "agreement": "The slab's 3 methods with dispersion span 0.10 eV, or 10% of r²SCAN+rVV10's value.", "zero_point_term_to_add_eV": {"r²SCAN+rVV10": -0.21}}, {"quantity": "saddle's energy from the gas", "definition": "The energy of the saddle less that of the reactants apart. It's negative where the saddle lies below the gas's level.", "eV": {"r²SCAN+rVV10": -0.73, "CCSD(T) on a cluster": -0.44, "HSE06-D3(BJ)": -0.7, "rev-vdW-DF2": -0.67, "RPBE": -0.25, "ωB97M-V on a cluster": -0.51}, "agreement": "The slab's 3 methods with dispersion agree on the sign, and span 0.06 eV, or 8% of r²SCAN+rVV10's value. RPBE, without dispersion, has the same sign as r²SCAN+rVV10.", "zero_point_term_to_add_eV": {"r²SCAN+rVV10": -0.02}}, {"quantity": "reverse barrier", "definition": "The energy of the saddle less that of the path's end.", "eV": {"r²SCAN+rVV10": 0.2, "CCSD(T) on a cluster": 0.44, "HSE06-D3(BJ)": 0.25, "rev-vdW-DF2": 0.22, "RPBE": 0.3, "ωB97M-V on a cluster": 0.4}, "agreement": "The slab's 3 methods with dispersion span 0.05 eV, or 25% of r²SCAN+rVV10's value.", "zero_point_term_to_add_eV": {"r²SCAN+rVV10": -0.05}}, {"quantity": "largest rise", "definition": "Each method's own largest rise from one state to a later one, between the reactants and the products, among the states that it calculated. In r²SCAN+rVV10 it's from the adsorbed complex to the products apart.", "eV": {"r²SCAN+rVV10": 1.14, "CCSD(T) on a cluster": 1.21, "HSE06-D3(BJ)": 1.19, "rev-vdW-DF2": 1.08, "RPBE": 0.82, "ωB97M-V on a cluster": 1.17}, "agreement": "The slab's 3 methods with dispersion span 0.11 eV, or 10% of r²SCAN+rVV10's value.", "zero_point_term_to_add_eV": {"r²SCAN+rVV10": -0.21}}, {"quantity": "adsorption energy", "definition": "The energy of the adsorbed complex less that of the reactants apart. It's negative where the gas binds. In that state B112–N115 formed already, though none of the step's bonds has parted. Only places near the reacting sites were searched.", "eV": {"r²SCAN+rVV10": -1.71, "CCSD(T) on a cluster": -1.66, "HSE06-D3(BJ)": -1.74, "rev-vdW-DF2": -1.61, "RPBE": -1.07, "ωB97M-V on a cluster": -1.68}, "agreement": "The slab's 3 methods with dispersion agree on the sign, and span 0.13 eV, or 8% of r²SCAN+rVV10's value. RPBE, without dispersion, has the same sign as r²SCAN+rVV10.", "zero_point_term_to_add_eV": {"r²SCAN+rVV10": 0.2}}, {"quantity": "reaction energy", "definition": "The energy of the products apart less that of the reactants apart. It's negative where the step releases energy. The surface after was relaxed from this path's end, and may not be in its lowest form.", "eV": {"r²SCAN+rVV10": -0.56, "CCSD(T) on a cluster": -0.54, "HSE06-D3(BJ)": -0.55, "rev-vdW-DF2": -0.54, "RPBE": -0.53, "ωB97M-V on a cluster": -0.56}, "agreement": "The slab's 3 methods with dispersion agree on the sign, and span 0.02 eV, or 4% of r²SCAN+rVV10's value. RPBE, without dispersion, has the same sign as r²SCAN+rVV10.", "zero_point_term_to_add_eV": {"r²SCAN+rVV10": -0.02}}, {"quantity": "reaction energy before anything leaves", "definition": "The energy of the path's end less that of the reactants apart.", "eV": {"r²SCAN+rVV10": -0.94, "CCSD(T) on a cluster": -0.88, "HSE06-D3(BJ)": -0.95, "rev-vdW-DF2": -0.89, "RPBE": -0.55, "ωB97M-V on a cluster": -0.91}, "agreement": "The slab's 3 methods with dispersion agree on the sign, and span 0.06 eV, or 6% of r²SCAN+rVV10's value. RPBE, without dispersion, has the same sign as r²SCAN+rVV10.", "zero_point_term_to_add_eV": {"r²SCAN+rVV10": 0.04}}, {"quantity": "desorption energy of what leaves", "definition": "The energy of the products apart less that of the path's end. It includes the surface's relaxation afterwards, and no barrier to it was searched for.", "eV": {"r²SCAN+rVV10": 0.37, "CCSD(T) on a cluster": 0.35, "HSE06-D3(BJ)": 0.41, "rev-vdW-DF2": 0.35, "RPBE": 0.02, "ωB97M-V on a cluster": 0.35}, "agreement": "The slab's 3 methods with dispersion agree on the sign, and span 0.06 eV, or 16% of r²SCAN+rVV10's value.", "zero_point_term_to_add_eV": {"r²SCAN+rVV10": -0.05}}], "rate_constants": {"about": "log₁₀ of rates in s⁻¹ over one saddle at one site, by harmonic transition-state theory. Each takes its method's energies, and r²SCAN+rVV10's quantum vibrations of the atoms that the zero-point terms cover, with those under 50 cm⁻¹ raised to that. The spread is that of the methods with dispersion. It isn't the whole error, since tunnelling, other paths, anharmonic motion and the other atoms' entropy are left out. None is given where a barrier is too low for the theory, or from a molecule that the method binds by under 3kT. They haven't been checked against measurements, and aren't rates of growth or etching.", "tables": [{"of": "From the gas over the saddle. It's for a free site and an ideal gas at 1 Torr, and holds while adsorbed molecules mostly desorb again. None is given where they would mostly fill the site. The products lie above this saddle, so the whole step can be far slower.", "rates": [{"celsius": 400, "log10_per_second": {"r²SCAN+rVV10": null, "CCSD(T) on a cluster": 4.9, "HSE06-D3(BJ)": null, "rev-vdW-DF2": null, "RPBE": 3.5, "ωB97M-V on a cluster": null}}]}, {"of": "From the adsorbed complex over the saddle. The molecule can desorb instead, so this doesn't rank gases by how readily they react. The products lie above this saddle, so the whole step can be far slower.", "rates": [{"celsius": 100, "log10_per_second": {"r²SCAN+rVV10": 2.5, "CCSD(T) on a cluster": -0.7, "HSE06-D3(BJ)": 1.6, "rev-vdW-DF2": 2.9, "RPBE": 4.6, "ωB97M-V on a cluster": -0.2}, "spread_in_decades": 3.6}, {"celsius": 200, "log10_per_second": {"r²SCAN+rVV10": 4.7, "CCSD(T) on a cluster": 2.1, "HSE06-D3(BJ)": 4.0, "rev-vdW-DF2": 5.0, "RPBE": 6.3, "ωB97M-V on a cluster": 2.6}, "spread_in_decades": 2.9}, {"celsius": 300, "log10_per_second": {"r²SCAN+rVV10": 6.1, "CCSD(T) on a cluster": 4.0, "HSE06-D3(BJ)": 5.5, "rev-vdW-DF2": 6.4, "RPBE": 7.5, "ωB97M-V on a cluster": 4.4}, "spread_in_decades": 2.4}, {"celsius": 400, "log10_per_second": {"r²SCAN+rVV10": 7.1, "CCSD(T) on a cluster": 5.3, "HSE06-D3(BJ)": 6.6, "rev-vdW-DF2": 7.4, "RPBE": 8.3, "ωB97M-V on a cluster": 5.7}, "spread_in_decades": 2.1}]}, {"of": "Backwards from the path's end over the saddle. The molecule can desorb instead, so this doesn't rank gases by how readily they react.", "rates": [{"celsius": 100, "log10_per_second": {"r²SCAN+rVV10": 10.0, "CCSD(T) on a cluster": 6.8, "HSE06-D3(BJ)": 9.3, "rev-vdW-DF2": 9.8, "RPBE": null, "ωB97M-V on a cluster": 7.4}, "spread_in_decades": 3.2}, {"celsius": 200, "log10_per_second": {"r²SCAN+rVV10": 10.3, "CCSD(T) on a cluster": 7.8, "HSE06-D3(BJ)": 9.8, "rev-vdW-DF2": 10.2, "RPBE": null, "ωB97M-V on a cluster": 8.3}, "spread_in_decades": 2.5}, {"celsius": 300, "log10_per_second": {"r²SCAN+rVV10": 10.6, "CCSD(T) on a cluster": 8.5, "HSE06-D3(BJ)": 10.1, "rev-vdW-DF2": 10.5, "RPBE": null, "ωB97M-V on a cluster": 8.9}, "spread_in_decades": 2.1}, {"celsius": 400, "log10_per_second": {"r²SCAN+rVV10": 10.7, "CCSD(T) on a cluster": 9.0, "HSE06-D3(BJ)": 10.4, "rev-vdW-DF2": 10.6, "RPBE": null, "ωB97M-V on a cluster": 9.3}, "spread_in_decades": 1.7}]}]}, "notes": ["A separate search over sites and conformers found no product of this equation alone that lies more than 0.05 eV below this path's.", "HSE06-D3(BJ)'s exact exchange is on VASP's coarser grid (PRECFOCK = Fast). "], "states": {"about": "All of these are r²SCAN+rVV10's, unless a key names another method. An atom's number is its place in the cell, and a bonded neighbour is any atom within about 1.3 times the sum of the covalent radii, which at a saddle can be a mere contact. Energies count from the surface before the step, with any arriving gas far away. An imaginary wavenumber is from DFT's curvature along a direction that the optimiser's model gave, so its size is roughly a lower limit. Stiff vibrations are the harmonic ones above 1300 cm⁻¹, of the atoms around the reacting bonds alone. A slab's gap and edges are those of the whole thin slab at its k-points, surface states and underside included, so they aren't the material's own. Where a molecule has no bound empty level, its LUMO is a state of its box. The dipole is the whole cell's, and is positive where its positive end is on top. Bader's charges are from VASP's smooth valence density, in basins that critic2 found, and in tests lay up to 0.23 e from those of our DFT code (about 6% of Si's, and 10% of H's). ", "in_order": [{"state": "the surface before the step", "is": "a minimum", "lengths_Å": {"H108–Br114": 4.07, "O104–H108": 0.97, "B112–Br114": 1.93}, "stiff_vibrations_per_cm": [1377, 3756], "bonded_neighbours_Å": {"O104": "H108 0.97, Si81 1.62", "H108": "O104 0.97", "B112": "O98 1.33, Br113 1.92, Br114 1.93", "Br114": "B112 1.93"}, "bader_charges_e": {"O104": -1.49, "H108": 0.69, "B112": 1.98, "Br114": -0.58}, "gap_eV": {"r²SCAN+rVV10": 5.86, "HSE06-D3(BJ)": 6.63}, "band_edges_from_the_vacuum_eV": {"r²SCAN+rVV10": {"highest_filled": -7.58, "lowest_empty": -1.72}, "HSE06-D3(BJ)": {"highest_filled": -8.15, "lowest_empty": -1.53}}, "dipole_e_Å": -0.2}, {"state": "the arriving gas", "is": "a molecule of NH₃", "lengths_Å": {"N115–H116": 1.01}, "stiff_vibrations_per_cm": [1663, 1665, 3449, 3570, 3574], "bonded_neighbours_Å": {"N115": "H117 1.01, H116 1.01, H118 1.01", "H116": "N115 1.01"}, "bader_charges_e": {"N115": -1.23, "H116": 0.41}, "homo_lumo_gap_eV": {"r²SCAN+rVV10": 6.21, "HSE06-D3(BJ)": 6.75}}, {"state": "the adsorbed complex", "is": "a minimum off the path, the lowest that was found with the gas whole, which may lie at another site", "energy_eV": -1.71, "lengths_Å": {"N115–H116": 1.03, "N115–B112": 1.59, "H116–O104": 1.88}, "stiff_vibrations_per_cm": [1436, 1632, 1667, 3193, 3260, 3521, 3699], "bonded_neighbours_Å": {"O104": "H108 0.97, Si81 1.64", "B112": "O98 1.38, N115 1.59, Br113 2.01, Br114 2.12", "N115": "H118 1.02, H117 1.03, H116 1.03, B112 1.59", "H116": "N115 1.03"}, "bader_charges_e": {"O104": -1.49, "B112": 2.02, "N115": -1.51, "H116": 0.54, "sum over the atoms from the gas": 0.06}, "gap_eV": {"r²SCAN+rVV10": 5.29, "HSE06-D3(BJ)": 5.98}, "dipole_e_Å": -0.06}, {"state": "the path's start", "is": "a minimum", "energy_eV": -1.61, "lengths_Å": {"B112–N115": 1.59, "H116–O104": 1.89, "H108–Br114": 2.5, "N115–H116": 1.03, "O104–H108": 0.97, "B112–Br114": 2.1}}, {"state": "the saddle", "is": "a saddle", "energy_eV": -0.73, "lengths_Å": {"B112–N115": 1.47, "H116–O104": 1.17, "H108–Br114": 1.83, "N115–H116": 1.34, "O104–H108": 1.11, "B112–Br114": 3.76}, "angles_deg": {"H116–N115–B112": 110, "Br114–B112–N115": 85, "N115–H116–O104": 176, "H108–O104–H116": 98, "O104–H108–Br114": 170, "B112–Br114–H108": 61}, "imaginary_wavenumber_per_cm": 623, "stiff_vibrations_per_cm": [1411, 1423, 1583, 1618, 1799, 3403, 3533], "bonded_neighbours_Å": {"O104": "H108 1.11, H116 1.17, Si81 1.65", "H108": "O104 1.11, Br114 1.83", "B112": "O98 1.34, N115 1.47, Br113 1.91", "Br114": "H108 1.83", "N115": "H117 1.02, H118 1.02, H116 1.34, B112 1.47", "H116": "O104 1.17, N115 1.34"}, "bader_charges_e": {"O104": -1.44, "H108": 0.56, "B112": 2.15, "Br114": -0.67, "N115": -1.6, "H116": 0.62}, "gap_eV": {"r²SCAN+rVV10": 4.46, "HSE06-D3(BJ)": 5.17}, "dipole_e_Å": -0.45}, {"state": "the path's end", "is": "a minimum", "energy_eV": -0.94, "lengths_Å": {"B112–N115": 1.41, "H116–O104": 0.98, "H108–Br114": 1.45, "N115–H116": 1.88, "O104–H108": 1.84, "B112–Br114": 4.52}, "stiff_vibrations_per_cm": [1411, 1603, 2237, 3349, 3503, 3624], "bonded_neighbours_Å": {"O104": "H116 0.98, Si81 1.63", "H108": "Br114 1.45", "B112": "O98 1.35, N115 1.41, Br113 1.94", "Br114": "H108 1.45", "N115": "H117 1.01, H118 1.01, B112 1.41", "H116": "O104 0.98"}, "bader_charges_e": {"O104": -1.5, "H108": 0.24, "B112": 2.16, "Br114": -0.26, "N115": -1.67, "H116": 0.7}, "gap_eV": {"r²SCAN+rVV10": 5.79, "HSE06-D3(BJ)": 6.53}, "dipole_e_Å": -0.15}, {"state": "the surface after the step", "is": "a minimum", "lengths_Å": {"B112–N115": 1.4, "H116–O104": 0.97, "N115–H116": 1.97}, "stiff_vibrations_per_cm": [1434, 1606, 3520, 3563, 3642], "bonded_neighbours_Å": {"O104": "H116 0.97, Si81 1.61", "B112": "O98 1.35, N115 1.40, Br113 1.96", "N115": "H117 1.01, H118 1.01, B112 1.40", "H116": "O104 0.97"}, "bader_charges_e": {"O104": -1.5, "B112": 2.17, "N115": -1.67, "H116": 0.68}, "gap_eV": {"r²SCAN+rVV10": 6.2, "HSE06-D3(BJ)": 6.97}, "band_edges_from_the_vacuum_eV": {"r²SCAN+rVV10": {"highest_filled": -7.69, "lowest_empty": -1.49}, "HSE06-D3(BJ)": {"highest_filled": -8.3, "lowest_empty": -1.33}}, "dipole_e_Å": -0.04}, {"state": "the leaving gas", "is": "a molecule of HBr", "lengths_Å": {"H108–Br114": 1.42}, "stiff_vibrations_per_cm": [2647], "bonded_neighbours_Å": {"H108": "Br114 1.42", "Br114": "H108 1.42"}, "bader_charges_e": {"H108": 0.13, "Br114": -0.13}, "homo_lumo_gap_eV": {"r²SCAN+rVV10": 6.78, "HSE06-D3(BJ)": 7.31}}]}, "structures": {"about": "Positions in Å of the reacting groups and the atoms that hold them, with the vacuum along +z. The slab is periodic in its plane, so two bonded atoms may be printed a cell apart. The minima and saddles are r²SCAN+rVV10's.", "the path's start": "Si81 5.10 12.29 12.79; O98 1.45 11.27 13.78; O104 4.89 11.62 14.26; H108 4.47 12.20 14.92; B112 1.67 10.85 15.08; Br113 0.08 9.97 15.96; Br114 2.34 12.47 16.22; N115 2.87 9.81 15.17; H116 3.73 10.21 14.76; H117 3.06 9.54 16.13; H118 2.66 8.95 14.65", "the saddle": "Si81 5.13 12.32 12.78; O98 1.26 11.07 13.88; O104 4.90 11.80 14.34; H108 4.54 12.65 14.96; B112 1.84 10.78 15.05; Br113 0.95 11.17 16.69; Br114 3.66 13.97 15.86; N115 3.17 10.15 15.09; H116 4.10 11.01 14.65; H117 3.46 9.85 16.02; H118 3.32 9.38 14.44", "the path's end": "Si81 5.13 12.29 12.82; O98 1.24 11.13 13.85; O104 5.03 11.78 14.36; H108 4.64 13.33 15.27; B112 1.85 10.89 15.03; Br113 1.27 11.93 16.56; Br114 4.25 14.66 15.71; N115 2.94 10.01 15.20; H116 4.33 11.15 14.62; H117 3.25 9.77 16.12; H118 3.18 9.30 14.51"}, "run_times": ["search for the lowest product with the learned potential PET-MAD and D3(BJ), 2 runs (116 to 118 atoms): 319 to 438 s each on 16 vCPUs (AMD EPYC, Intel Xeon).", "first guesses at the step's saddles with the learned potential PET-MAD and D3(BJ), 2 runs (116 to 118 atoms): 392 to 396 s each on 16 vCPUs (AMD EPYC).", "relaxations with a learned potential, and not DFT, 3 runs (114 to 118 atoms): 45 to 56 s each on one shared H100.", "checks of the proposed structures with the learned potential PET-MAD and D3(BJ), 3 runs (116 to 118 atoms): 32 to 412 s each on 8 vCPUs (AMD EPYC, Intel Xeon).", "search for the step's paths with the learned potential PET-MAD and D3(BJ) (118 atoms): 7,077 s on 16 vCPUs (AMD EPYC).", "searches for saddles and their ends with a learned potential, and not DFT, 3 runs (118 atoms): 28 to 139 s each on one shared H100.", "single points of a molecule or a capped cluster in HSE06-D3(BJ), ωB97M-V, r²SCAN+rVV10, in a triple-zeta basis, in PySCF, 7 runs (2 to 15 atoms): 7 to 137 s each on 8 vCPUs (AMD EPYC, Intel Xeon).", "CCSD(T) of a molecule or a capped cluster in a triple-zeta basis, with MP2 in a quadruple-zeta one, in PySCF, 5 runs (11 to 15 atoms): 157 to 646 s each on 16 vCPUs (AMD EPYC).", "CCSD(T) of a molecule or a capped cluster in a triple-zeta basis, with MP2 in a quadruple-zeta one, in PySCF, 2 runs (2 to 4 atoms): 7 to 9 s each on 8 vCPUs (AMD EPYC, Intel Xeon)."]}